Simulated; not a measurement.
{"formula": "Pd5Ag4Zn", "space_group": "P4/mmm", "property": "optical response and colour of a metal", "method": {"name": "r²SCAN", "program": "dft", "known_error": "In our tests on 21 metals, its reflectance near 633 nm missed the measured one by 4 percentage points in the median, but by 19 to 28 in copper, TiN and AuAl₂, and in an earlier test by 38 in VN."}, "notes": ["The spectrum is that of independent particles, without local fields or spin–orbit coupling. The free electrons' damping isn't calculated, but taken as 0.1 eV. The transitions between bands are smeared by 0.1 eV, and their lifetimes, which would smooth peaks and dips, are left out.", "A reflectance is a flat surface's at normal incidence, and the colour is that of its mirror reflection in daylight. They and ε are means over polarisations. The film is free-standing and has that mean ε, and the sunlight is AM1.5G. The sphere is far smaller than the wavelength, and a value for a range is a mean over photon energy.", "r²SCAN puts the filled d bands of Ag too high, so any transitions from them begin too low, in a true metal by some tenths of an eV.", "The lowest plasmon is taken as the first energy at which ε₁ rises through zero with an ε₂ under 2, or under 5 if that zero is sharp."], "structure": {"cell": {"a": 2.876, "c": 18.889}, "sites": [["Pd", "1a", 0, 0, 0], ["Pd", "2g", 0, 0, 0.2071], ["Pd", "2g", 0, 0, 0.4156], ["Ag", "2h", 0.5, 0.5, 0.1035], ["Ag", "2h", 0.5, 0.5, 0.3101], ["Zn", "1d", 0.5, 0.5, 0.5]], "relaxed_in": "r²SCAN", "starting_structure": "a calculated one from the Alexandria database"}, "values": {"unscreened_plasma_energy_of_free_electrons_eV": 6.6, "least_unscreened_plasma_energy_over_polarisations_eV": 6.26, "polarisation_of_plasmon_and_onset": "none, as they are those of the mean ε", "lowest_plasmon_eV": null, "interband_onset_eV": null, "reflectance_percent": {"450 nm": 51, "550 nm": 56, "633 nm": 58, "650 nm": 59}, "permittivity_at_633_nm": {"ε1": -5.8, "ε2": 15}, "interband_ε2": {"0.5 eV": 14, "0.75 eV": 15, "1 eV": 17, "1.25 eV": 15, "1.5 eV": 15, "2 eV": 14, "3 eV": 9.9, "5 eV": 4.6}, "plasmonic_quality_−ε1/ε2_at_633_nm": 0.39, "colour_CIELAB": {"L*": 79, "a*": 0, "b*": 4, "C*": 4}, "sunlight_absorbed_by_an_opaque_piece_percent": 35, "daylight_through_a_10_nm_film_percent": 31, "width_of_hyperbolic_range_eV": 0.0, "absorption_of_a_small_sphere_in_water_um2_per_um3": {"400 to 700 nm": 22, "700 to 1350 nm": 6.4}, "mean_interband_ε2_from_800_to_2500_nm": 16}, "ground_state": {"method": "r²SCAN", "program": "dft", "energy_above_hull_meV_per_atom": 13, "magnetic_order": "none"}, "notes_on_the_results": {"notes": ["The free electrons' plasma energy is 6.60 eV (6.8 across c and 6.3 along c). The mean ε₁ first rises through zero at 6.71 eV, but with an ε₂ of 2.6 that is too damped to count as a plasmon. With such a loss a zero counts only if its width is under a fifth of its energy, and this one's width is 5.21 eV. The mean ε has no plasmon up to 24 eV.", "The mean ε₂ of the transitions between bands is already over 1 at 0.3 eV, the lowest energy that is looked at, so no onset is given.", "At 633 nm, depending on the polarisation, it reflects 57% across c and 61% along c, a contrast of 4 points.", "The absorption of a small sphere of it in water has no strong, clear peak between 0.5 and 5 eV, but rises to 93 μm² per μm³ by 5 eV. The sphere's plasmon needs ε₁ near −3.5 and a small ε₂."]}, "run_times": {"this_property": ["r²SCAN single point with independent-particle optics (10 atoms, 484 k-points, 242-point k-mesh for the optics, 166 bands, k·p interpolation between the k-points): 3.0 min on 4 vCPUs (AMD EPYC)."]}}